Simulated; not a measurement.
{"formula": "CaPdIO6", "space_group": "P-31c", "property": "effective masses", "method": {"name": "r²SCAN without spin–orbit coupling or phonons, as the bare bands' conductivity masses, averaged over each edge's carriers at 300 K", "program": "The DFT code and BoltzTraP2 26.3.1"}, "notes": ["A carrier's mass is the harmonic mean over directions.", "The distance to the next band is the least at one k-point, among the states within 0.1 eV of the edge.", "The masses are averaged over magnetic domains.", "Spin–orbit coupling on its heavy atoms can change the masses markedly.", "The moments are held in their order, which a real crystal may have lost at 300 K. Another order, even of nearly the same energy, can halve or double a heavy mass.", "Values are capped at 50 mₑ. A heavier mass is only rough, and the interpolation's noise can make it far too light.", "The remaining notes are on the crystal's structure and ground state.", "r²SCAN can choose the wrong magnetic order, or give one to a crystal that really has none."], "caution": "Some of these results are doubtful; see the notes after them.", "values": {"electron_mass_mₑ": 5.9, "electron_masses_by_direction_mₑ": {"in the ab plane": 4.0, "along c": "over 50"}, "electron_density_of_states_mass_mₑ": 9.7, "effective_density_of_conduction_states_at_300_K_per_cm3": 7.6e+20, "distance_to_the_next_conduction_band_of_its_spin_eV": 0.0, "hole_mass_mₑ": 44, "hole_masses_by_direction_mₑ": {"in the ab plane": 38, "along c": "over 50"}, "hole_density_of_states_mass_mₑ": 19, "effective_density_of_valence_states_at_300_K_per_cm3": 2.1e+21, "distance_to_the_next_valence_band_of_its_spin_eV": 0.0}, "structure": {"cell": {"a": 5.259, "c": 9.911}, "sites": [["Ca", "2b", 0, 0, 0], ["Pd", "2c", "1/3", "2/3", 0.25], ["I", "2d", "2/3", "1/3", 0.25], ["O", "12i", 0.0293, 0.3788, 0.6418]], "relaxed_in": "r²SCAN", "starting_structure": "a calculated one from the Alexandria database"}, "ground_state": {"method": "r²SCAN", "program": "dft", "energy_above_hull_meV_per_atom": 29, "magnetic_order": "antiferromagnetic"}, "notes_on_the_results": {"notes": ["Electrons: 3.97 mₑ in the ab plane and 180 along c, with a harmonic mean of 5.89. Their density-of-states mass, with all bands and valleys, is 9.75 mₑ. Two bands of one spin meet at the edge, to within 5 meV.", "Holes: 38.5 mₑ in the ab plane and 63 along c, with a harmonic mean of 44.2. Their density-of-states mass, with all bands and valleys, is 19.1 mₑ. At the edge's own wavevector, the next band of its spin lies 0.04 eV lower. Among the states within 0.1 eV of the edge, that vertical distance falls to zero.", "The gap of these bands, 0.82 eV, is well under HSE06's, 2.18, so their edges may be other states than the real ones, or have other shapes.", "The magnetic cell is twice as large as the crystal's primitive cell. That folds the bands, so the next band can be the same one, brought from another wavevector.", "The remaining notes are on the crystal's structure and ground state.", "A distortion to a lower symmetry strains the crystal by up to 1.7% and shifts atoms by up to 0.07 Å, which is averaged out in the structure that is given.", "Without a U, the gap in r²SCAN of a compound with moments on an open d shell can be several times too narrow."], "on_the_method": {"known_error": "We have no test on magnets or on bands as narrow as its electrons' and holes', whose masses depend strongly on the functional, and whose real carriers often hop as small polarons."}}, "run_times": {"this_property": ["r²SCAN single point with band energies, 6 runs (36 atoms, 90 k-points, spin-polarised): from 24 s (bands at 1 k-point) to 6.5 min (bands at 162 k-points) on 16 vCPUs, summing to 14 min.", "BoltzTraP2, band interpolation and Boltzmann transport (36 atoms, 12 bands, 192 irreducible k-points): 4 s on 4 vCPUs (Intel Xeon).", "Together these used 3.8 vCPU-hours."]}}